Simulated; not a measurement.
{"material": "amorphous SiO₂/largely crystalline HfO₂ with an oxide layer of 75% Dy and 25% Al", "family": "dipole layers between amorphous silica and largely crystalline hafnia", "design": {"dopant": "Dy", "codopant": "Al", "share": 25}, "added_cations_1e14_per_cm2": {"Al": 1.81, "Dy": 5.44}, "method": "Learned potentials made this structure. NEP89 quenched the two films, and PET-MAD relaxed them, and then, with every mass set to 25 u, melted the middle of the stack at 5000 K, held it at 3200 K for 4.5 ps, cooled it to 1400 K in 9 ps and then to 100 K, and relaxed it. r²SCAN in our DFT code at 500 eV (PAW, Γ point, dipole correction) then relaxed it for up to 12 steps, towards 0.12 eV/Å. Atoms tagged 0 stayed where the potentials put them, and those tagged 2 moved as one body. The undoped stacks' and crystalline oxides' values were calculated beforehand in our DFT code, with the same PAW files. A threshold shift is the vacuum step of a blank, which is the same stack with a layer of HfO₂, less this stack's. The learned potential is poor for open 4f shells, so it melted Y in place of Dy, and only the DFT relaxation tells the two apart. There Dy is trivalent, with its 4f electrons held in the core, so their levels are left out of the gap.", "check_against_measurements": "This method missed its check: for six elements, differences between mean shifts were 0.32 V off, where 0.25 was allowed and predicting no change gives 0.44. That supports a large change's direction, and not its size. The other quantities are unchecked. Measured with Al alone, in other stacks: +40 mV for each 10¹⁴/cm² (Suarez-Segovia et al., IEEE Electron Device Letters), and +0.12 V for 0.56 nm of its oxide (Zheng et al., IEEE Transactions on Electron Devices, 2022). Measured with Dy alone, in other stacks: about −0.25 V from a 1 nm cap, of which an unknown share reached the interface (Van Elshocht et al., Journal of Vacuum Science and Technology B 27, 209, 2009).", "limits": "There is no silicon channel, gate metal or fixed charge, and the layer was put at the interface by hand. The potentials have no explicit long-range electrostatics. PET-MAD's energies favour large dipoles more than r²SCAN's do, so it probably exaggerates differences between layers. The slab's free faces can set its gap. The melt's height is fixed by an assumed volume for each oxide, which the added thickness mostly repeats.", "note": "This is one small glass. Its step scatters from glass to glass by 0.6 to 1.2 V, depending on the layer, so only the mean of many is a prediction. A state's shares are as our DFT code divides it among the atoms, and another division would give other shares.", "caution": "Some of these results are doubtful; see the notes after them.", "zero_of_the_shifts": "The blank only adds HfO₂ to HfO₂, which should shift nothing, yet its vacuum step lies 0.26 ± 0.05 V from that of the stack with no layer, for an unknown cause. So the zero of these shifts is unsure by about that much, and those from the blank were mostly more negative than the measured ones.", "threshold_shift_of_all_cells_V": {"mean": -0.287, "standard_error": 0.082, "cells": 128, "mean_from_the_stack_with_no_layer": -0.023}, "r2SCAN": {"vacuum_step_hafnia_less_silica_eV": -0.731, "slab_gap_eV": 4.071, "highest_filled_state_shares": {"Si": 0.0, "O": 0.95, "Hf": 0.04, "Dy": 0.01, "Al": 0.0}, "lowest_empty_state_shares": {"Si": 0.0, "O": 0.42, "Hf": 0.58, "Dy": 0.0, "Al": 0.0}, "threshold_shift_V": -0.748, "largest_force_left_eV_per_angstrom": 0.11, "dopants": {"Al": {"effective_coordination_number": 4.21, "oxygen_bond_angstrom": 1.785, "share_of_its_oxygens_on_Si": 0.78, "share_of_its_oxygens_on_Hf": 0.22}, "Dy": {"effective_coordination_number": 4.86, "oxygen_bond_angstrom": 2.239, "share_of_its_oxygens_on_Si": 0.44, "share_of_its_oxygens_on_Hf": 0.59}}, "Si_O_Si_bridges": 38, "oxygens_on_one_Si": 19, "O_O_bonds": 0}, "structure_from_the_learned_potentials": {"cell_angstrom": [10.5, 10.5, 29.0], "elements": "Si O Si O O O O O O Si O O Si O O O Si O O O Si O O O Si O O O O O Si O Si Si Si Si Si Si O O O O O Si Si O O O Si O O Si O Si Si O O Si O Si O O O O Si O O O O O Si O O Hf O O O O O O O O Hf Hf O Hf O O Hf O O O O O O O O O Hf Hf Hf Hf Hf Hf Hf O Hf O O O O O Hf Hf Hf Hf O O O Hf O O O Hf O O O Hf O O O O O Hf Hf O O O O Hf O Hf O O O O O O O O Dy Al Al Dy O O O Dy O O Dy O Dy Dy", "tags": "00101001100001000111111100000101000011100011011011010110011001000110111021122122111211212121211222121211122111121121221122221122221212211212122111111111111111111111", "positions_angstrom": [[4.132, 8.754, 5.882], [2.688, 8.373, 5.181], [10.177, 1.65, 13.705], [7.721, 10.191, 6.244], [8.156, 6.832, 12.493], [3.812, 10.216, 6.49], [1.936, 1.716, 6.001], [3.493, 3.374, 9.936], [9.906, 2.843, 12.679], [5.612, 3.394, 6.594], [0.353, 2.418, 8.091], [10.269, 0.332, 6.597], [8.254, 7.881, 8.418], [9.472, 3.125, 10.218], [8.756, 3.938, 7.853], [3.432, 5.638, 8.301], [9.342, 2.672, 8.684], [2.464, 0.653, 10.841], [9.884, 5.275, 11.818], [4.977, 1.552, 10.018], [3.599, 8.94, 14.214], [6.155, 3.899, 10.79], [1.424, 3.689, 11.275], [1.608, 5.772, 9.77], [0.407, 1.832, 6.552], [3.043, 1.366, 8.27], [9.001, 9.326, 8.401], [4.945, 4.82, 6.171], [0.233, 7.231, 5.502], [1.221, 1.124, 13.491], [9.237, 6.753, 5.94], [3.285, 7.818, 9.986], [8.638, 3.799, 6.226], [2.546, 6.866, 8.926], [3.883, 5.871, 6.746], [1.753, 7.31, 6.028], [2.518, 4.669, 10.599], [10.322, 3.772, 11.457], [6.664, 0.703, 13.33], [9.83, 2.774, 5.725], [2.514, 5.866, 5.85], [5.71, 3.415, 8.198], [7.261, 1.545, 15.807], [4.466, 4.097, 14.803], [7.04, 8.724, 6.024], [4.997, 2.447, 14.612], [9.938, 2.3, 15.173], [8.46, 1.379, 8.206], [5.265, 3.151, 9.739], [7.584, 9.314, 11.823], [4.424, 7.41, 6.77], [7.841, 10.067, 13.256], [5.634, 8.903, 5.22], [7.338, 7.776, 11.413], [9.837, 6.652, 12.781], [9.16, 6.843, 7.563], [8.917, 5.226, 5.513], [3.338, 1.499, 9.847], [7.932, 7.457, 9.93], [3.354, 1.25, 6.702], [6.888, 8.104, 7.546], [0.164, 7.919, 12.21], [7.098, 3.296, 5.929], [4.581, 2.198, 6.19], [8.854, 0.055, 7.356], [4.699, 4.643, 16.308], [10.05, 6.31, 14.324], [1.863, 7.658, 7.647], [5.845, 7.171, 11.533], [3.548, 5.499, 11.481], [6.553, 1.894, 14.407], [8.114, 7.74, 5.278], [9.087, 1.469, 23.765], [8.509, 2.979, 19.488], [0.911, 7.713, 17.141], [6.278, 1.467, 23.815], [9.088, 4.972, 23.763], [3.305, 6.974, 18.004], [1.348, 3.218, 22.004], [3.844, 8.468, 23.766], [7.599, 8.406, 20.24], [2.469, 5.572, 19.911], [1.542, 9.561, 16.673], [10.382, 10.216, 23.392], [4.881, 4.816, 19.453], [4.632, 2.752, 19.739], [3.838, 1.474, 23.761], [3.554, 2.768, 18.174], [7.716, 1.469, 22.292], [2.821, 1.498, 20.291], [3.88, 6.717, 21.806], [2.015, 9.053, 14.69], [9.094, 8.47, 23.766], [8.969, 2.684, 17.523], [2.91, 3.667, 14.616], [3.836, 4.972, 23.767], [6.277, 4.967, 23.817], [3.873, 3.225, 21.806], [2.882, 1.639, 14.564], [5.132, 6.718, 23.392], [6.744, 10.05, 19.377], [2.467, 4.969, 22.29], [1.362, 7.176, 19.098], [8.803, 6.884, 19.499], [4.906, 8.323, 17.228], [6.598, 3.219, 22.003], [10.385, 6.718, 23.388], [4.995, 8.784, 19.493], [2.628, 8.386, 20.23], [10.398, 1.88, 19.351], [2.072, 1.221, 16.239], [9.124, 3.217, 21.809], [4.357, 6.715, 19.747], [0.383, 2.018, 17.317], [7.715, 4.969, 22.292], [3.38, 10.226, 19.537], [9.127, 10.217, 21.808], [1.029, 4.969, 23.814], [10.337, 8.281, 19.891], [10.119, 10.376, 19.846], [1.028, 1.467, 23.819], [6.285, 8.47, 23.818], [6.602, 10.217, 22.0], [5.128, 3.219, 23.39], [8.57, 7.262, 17.522], [5.184, 0.813, 19.544], [6.603, 6.72, 22.006], [5.135, 10.217, 23.39], [1.352, 10.219, 22.004], [3.878, 10.215, 21.809], [8.69, 10.137, 18.586], [9.128, 6.72, 21.806], [6.594, 3.01, 18.834], [2.471, 8.47, 22.292], [2.464, 1.469, 22.293], [10.413, 5.821, 18.83], [1.333, 10.244, 18.717], [1.354, 6.72, 21.998], [8.013, 5.004, 19.967], [10.378, 3.217, 23.392], [8.115, 4.669, 16.206], [7.72, 8.469, 22.293], [1.035, 8.467, 23.815], [3.467, 9.718, 17.489], [7.862, 9.087, 14.493], [9.312, 0.355, 13.211], [0.913, 3.928, 17.006], [4.549, 8.186, 15.248], [3.425, 8.268, 12.708], [7.845, 1.262, 20.266], [6.451, 4.872, 17.674], [8.372, 2.963, 15.82], [4.08, 7.173, 11.451], [9.989, 5.836, 16.461], [6.436, 9.594, 17.414], [7.437, 3.201, 13.975], [5.191, 5.012, 13.741], [2.861, 4.626, 17.694], [3.888, 0.021, 13.919], [5.871, 6.84, 18.206], [6.877, 4.836, 12.569], [10.319, 0.02, 16.501], [8.44, 9.324, 16.541], [1.531, 9.591, 12.316]]}, "structure_after_r2SCAN": {"cell_angstrom": [10.5, 10.5, 29.0], "elements": "Si O Si O O O O O O Si O O Si O O O Si O O O Si O O O Si O O O O O Si O Si Si Si Si Si Si O O O O O Si Si O O O Si O O Si O Si Si O O Si O Si O O O O Si O O O O O Si O O Hf O O O O O O O O Hf Hf O Hf O O Hf O O O O O O O O O Hf Hf Hf Hf Hf Hf Hf O Hf O O O O O Hf Hf Hf Hf O O O Hf O O O Hf O O O Hf O O O O O Hf Hf O O O O Hf O Hf O O O O O O O O Dy Al Al Dy O O O Dy O O Dy O Dy Dy", "tags": "00101001100001000111111100000101000011100011011011010110011001000110111021122122111211212121211222121211122111121121221122221122221212211212122111111111111111111111", "positions_angstrom": [[4.132, 8.754, 5.882], [2.688, 8.373, 5.181], [9.954, 1.616, 13.516], [7.721, 10.191, 6.244], [8.06, 6.807, 12.428], [3.812, 10.216, 6.49], [1.936, 1.716, 6.001], [3.446, 3.386, 9.904], [9.874, 3.0, 12.726], [5.612, 3.394, 6.594], [0.353, 2.418, 8.091], [10.269, 0.332, 6.597], [8.254, 7.881, 8.418], [9.434, 3.086, 10.225], [8.756, 3.938, 7.853], [3.432, 5.638, 8.301], [9.342, 2.672, 8.684], [2.419, 0.678, 10.822], [9.88, 5.35, 11.663], [4.949, 1.589, 10.034], [3.443, 8.878, 14.115], [6.064, 3.986, 10.779], [1.365, 3.677, 11.211], [1.562, 5.776, 9.707], [0.407, 1.832, 6.552], [3.043, 1.366, 8.27], [9.001, 9.326, 8.401], [4.945, 4.82, 6.171], [0.233, 7.231, 5.502], [0.999, 1.053, 13.392], [9.237, 6.753, 5.94], [3.273, 7.844, 9.944], [8.638, 3.799, 6.226], [2.546, 6.866, 8.926], [3.883, 5.871, 6.746], [1.753, 7.31, 6.028], [2.45, 4.669, 10.55], [10.269, 3.821, 11.421], [6.389, 0.579, 13.106], [9.83, 2.774, 5.725], [2.514, 5.866, 5.85], [5.71, 3.415, 8.198], [6.754, 1.557, 15.61], [4.235, 4.012, 14.666], [7.04, 8.724, 6.024], [4.67, 2.416, 14.197], [9.556, 2.052, 15.023], [8.46, 1.379, 8.206], [5.224, 3.183, 9.732], [7.438, 9.276, 11.622], [4.424, 7.41, 6.77], [7.67, 10.071, 13.03], [5.634, 8.903, 5.22], [7.249, 7.717, 11.327], [9.739, 6.658, 12.684], [9.16, 6.843, 7.563], [8.917, 5.226, 5.513], [3.315, 1.524, 9.848], [7.893, 7.37, 9.88], [3.354, 1.25, 6.702], [6.888, 8.104, 7.546], [0.027, 7.95, 12.125], [7.098, 3.296, 5.929], [4.581, 2.198, 6.19], [8.854, 0.055, 7.356], [4.594, 4.37, 16.191], [9.918, 6.259, 14.211], [1.863, 7.658, 7.647], [5.766, 7.102, 11.479], [3.444, 5.521, 11.443], [6.211, 1.807, 14.122], [8.114, 7.74, 5.278], [8.794, 1.055, 23.54], [8.19, 2.598, 19.301], [0.553, 7.478, 16.879], [5.985, 1.053, 23.591], [8.795, 4.558, 23.538], [3.022, 6.66, 17.721], [1.055, 2.804, 21.779], [3.55, 8.054, 23.542], [7.316, 8.015, 20.016], [2.192, 5.238, 19.584], [1.263, 9.322, 16.5], [10.089, 9.802, 23.167], [4.645, 4.459, 19.298], [4.345, 2.397, 19.501], [3.545, 1.06, 23.536], [3.294, 2.466, 17.93], [7.422, 1.055, 22.068], [2.519, 1.11, 20.058], [3.586, 6.303, 21.582], [1.839, 8.92, 14.514], [8.801, 8.056, 23.541], [8.598, 2.607, 17.314], [2.647, 3.613, 14.721], [3.542, 4.558, 23.542], [5.984, 4.553, 23.592], [3.58, 2.811, 21.582], [2.622, 1.562, 14.532], [4.839, 6.304, 23.167], [6.475, 9.667, 19.137], [2.174, 4.556, 22.066], [1.097, 6.882, 18.812], [8.563, 6.509, 19.33], [4.642, 7.994, 17.029], [6.305, 2.805, 21.778], [10.092, 6.304, 23.163], [4.723, 8.428, 19.247], [2.386, 7.974, 20.017], [10.056, 1.49, 19.041], [1.75, 1.016, 16.132], [8.831, 2.803, 21.584], [4.056, 6.339, 19.512], [-0.02, 1.786, 17.05], [7.422, 4.555, 22.067], [3.114, 9.849, 19.332], [8.834, 9.803, 21.583], [0.735, 4.555, 23.589], [10.065, 7.907, 19.722], [9.833, 9.99, 19.641], [0.735, 1.053, 23.595], [5.991, 8.056, 23.593], [6.308, 9.804, 21.775], [4.834, 2.805, 23.165], [8.247, 6.829, 17.352], [4.913, 0.448, 19.306], [6.31, 6.306, 21.781], [4.842, 9.803, 23.166], [1.058, 9.805, 21.779], [3.585, 9.801, 21.584], [8.44, 9.717, 18.359], [8.835, 6.306, 21.581], [6.299, 2.634, 18.672], [2.177, 8.056, 22.068], [2.171, 1.055, 22.068], [10.171, 5.51, 18.593], [1.067, 9.765, 18.567], [1.061, 6.306, 21.773], [7.737, 4.628, 19.742], [10.085, 2.803, 23.168], [7.806, 4.529, 15.835], [7.426, 8.055, 22.069], [0.741, 8.053, 23.59], [3.211, 9.421, 17.264], [7.796, 9.113, 14.274], [9.062, 0.455, 12.836], [0.611, 3.661, 16.76], [4.388, 7.992, 15.034], [3.328, 8.324, 12.566], [7.585, 0.834, 20.039], [6.309, 4.566, 17.555], [8.004, 2.815, 15.576], [4.014, 7.175, 11.408], [9.738, 5.507, 16.267], [6.235, 9.203, 17.168], [7.182, 3.045, 13.676], [4.898, 5.028, 13.658], [2.616, 4.313, 17.368], [3.71, -0.022, 13.971], [5.565, 6.488, 17.996], [6.682, 4.893, 12.602], [10.03, -0.239, 16.323], [8.267, 8.85, 16.35], [1.424, 9.568, 12.201]]}, "notes_on_the_results": {"known_limit": "Where our DFT code holds a lanthanide's 4f shell in the core, it uses pslibrary's PAW files with an added f projector. That projector was set by agreement with VASP, so a repeat in VASP isn't wholly independent. "}, "run_times": ["melt and quench of 2 cells with the learned potential PET-MAD, 64 runs (164 atoms): 2,226 to 5,604 s each on 4 vCPUs (AMD EPYC, Intel Xeon).", "r²SCAN relaxation in our DFT code, 128 runs (164 atoms): 126 to 999 s each on 16 vCPUs (AMD EPYC, Intel Xeon).", "HSE06 single point in our DFT code, 4 runs (164 atoms): 630 to 1,630 s each on 16 vCPUs (AMD EPYC, Intel Xeon)."]}